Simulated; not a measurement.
{"series": "Loss of F from MoFₙ(OH)₅₋ₙ as a radical, in the gas", "what_changes": "the number of F ligands, n", "about": "These values are gathered from the members' own records, and the series may have further members that aren't given here. A pair of members is compared in the methods that have both. The methods disagree on it if two put it in opposite orders, each by more than any stated margin, and it's otherwise too close to tell if one is within that margin. Signs are counted likewise. A percentage is null where the mean size is within the margin. Agreement between methods doesn't show that they're right.", "quantities": [{"quantity": "the reaction's enthalpy at 298 K, in kJ/mol", "methods_and_checks": ["Single points, in Gaussian bases, on PBE0-D3(BJ) structures, with shared vibrational and spin–orbit terms. CCSD(T) is in a triple-zeta basis, with MP2's correction to quadruple zeta. A member may never have been made. The check that follows covers only the members that are marked as within it. On 30 measured transition metals' bond enthalpies (nearly all to F, Cl or methyl, and none of them to Zr or Hf), ωB97M-V is off by a mean of 18 kJ/mol (4.8%), and passes the marks that were set beforehand."], "members": [{"member": "MoF(OH)4", "note": "It's within the check.", "ωB97M-V": 443.0, "PBE0-D3(BJ)": 440.9, "r²SCAN-D4": 477.4, "ωB97M(2)": 455.1, "CCSD(T)": 446.9}, {"member": "MoF2(OH)3", "note": "It's within the check.", "ωB97M-V": 426.2, "PBE0-D3(BJ)": 425.7, "r²SCAN-D4": 463.8, "ωB97M(2)": 440.4, "CCSD(T)": 432.6}, {"member": "MoF3(OH)2", "note": "It's within the check.", "ωB97M-V": 422.7, "PBE0-D3(BJ)": 420.3, "r²SCAN-D4": 457.1, "ωB97M(2)": 433.7, "CCSD(T)": 424.3}, {"member": "MoF4(OH)", "note": "It's within the check.", "ωB97M-V": 414.9, "PBE0-D3(BJ)": 412.8, "r²SCAN-D4": 452.0, "ωB97M(2)": 426.1, "CCSD(T)": 416.2}, {"member": "MoF5", "note": "It's within the check.", "ωB97M-V": 386.5, "PBE0-D3(BJ)": 383.2, "r²SCAN-D4": 424.3, "ωB97M(2)": 395.7, "CCSD(T)": 384.4}], "agreement": {"margin": 4.0, "all methods": {"on_each_member's_sign": {"agree": 5, "disagree": 0}, "on_each_pair's_order": {"agree": 9, "disagree": 0, "too_close_to_tell": 1}}, "PBE0-D3(BJ) against ωB97M-V": {"on_each_member's_sign": {"agree": 5, "disagree": 0}, "on_each_pair's_order": {"agree": 9, "disagree": 0, "too_close_to_tell": 1}, "mean_difference": -2.08, "mean_absolute_difference_as_percent_of_the_mean_size": 0.5, "mean_absolute_difference_in_changes_between_members_as_percent_of_their_mean_size": 4.7}, "r²SCAN-D4 against ωB97M-V": {"on_each_member's_sign": {"agree": 5, "disagree": 0}, "on_each_pair's_order": {"agree": 9, "disagree": 0, "too_close_to_tell": 1}, "mean_difference": 36.3, "mean_absolute_difference_as_percent_of_the_mean_size": 8.7, "mean_absolute_difference_in_changes_between_members_as_percent_of_their_mean_size": 8.0}, "ωB97M(2) against ωB97M-V": {"on_each_member's_sign": {"agree": 5, "disagree": 0}, "on_each_pair's_order": {"agree": 9, "disagree": 0, "too_close_to_tell": 1}, "mean_difference": 11.5, "mean_absolute_difference_as_percent_of_the_mean_size": 2.8, "mean_absolute_difference_in_changes_between_members_as_percent_of_their_mean_size": 8.9}, "CCSD(T) against ωB97M-V": {"on_each_member's_sign": {"agree": 5, "disagree": 0}, "on_each_pair's_order": {"agree": 9, "disagree": 0, "too_close_to_tell": 1}, "mean_difference": 2.22, "mean_absolute_difference_as_percent_of_the_mean_size": 0.7, "mean_absolute_difference_in_changes_between_members_as_percent_of_their_mean_size": 15.8}}}, {"quantity": "the length of the bond that breaks, in Å", "methods_and_checks": ["Relaxed in PBE0-D3(BJ), in the DFT code. On 33 measured gas-phase bond lengths, PBE0-D3(BJ) is off by a mean of 0.009 Å (0.5%), and passes the marks that were set beforehand."], "members": [{"member": "MoF(OH)4", "PBE0-D3(BJ)": 1.947}, {"member": "MoF2(OH)3", "PBE0-D3(BJ)": 1.917}, {"member": "MoF3(OH)2", "PBE0-D3(BJ)": 1.901}, {"member": "MoF4(OH)", "PBE0-D3(BJ)": 1.883}, {"member": "MoF5", "PBE0-D3(BJ)": 1.863}]}]}